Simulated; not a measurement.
{"formula": "Sr3Ag2Al9", "space_group": "Immm", "property": "relaxed structure and formation energy", "method": {"name": "r²SCAN", "program": "dft", "known_error": "On alloys and other crystals with few anions or none in our tests, it missed measured formation enthalpies by 0.05 eV per atom and volumes by 1.5% on average. Its competing phases and elements may have used any of our builds. Put on one zero, their energies agreed within 0.13 meV per atom in nine of ten, but about one magnetic run in fifty ended in another state."}, "notes": ["A learned potential took the relaxation's first steps, and DFT finished it. No distortion of lower symmetry was looked for, except any that an order of spins or orbitals brings, so the crystal may be unstable against one.", "The hull is built from a list of measured and predicted phases of these elements, in the same method. Most of those were relaxed by a learned potential and then loosely by DFT, which in a few left the potential's cell as it was.", "In our tests the cohesive energies of 22 transition metals missed by 0.4 eV per atom on average, and a compound carries its elements' errors in proportion.", "The states at the Fermi level are averaged over about 0.1 eV.", "A label such as Sr1 counts that element's sites, in the structure's order.", "The formation energy is relative to fcc Sr (ferromagnetic in r²SCAN, unlike the real metal; the moments lower that metal by about 8 meV per Sr atom), fcc Ag and fcc Al.", "Our list of phases has no other structure of this formula, so none was compared."], "values": {"formation_energy_eV_per_atom": -0.241, "energy_above_hull_meV_per_atom": 55, "cohesive_energy_eV_per_atom": 3.34, "band_gap_eV": 0.0, "states_at_fermi_level_per_eV_per_atom": 0.22, "unenhanced_sommerfeld_coefficient_mJ_per_K2_per_mol_of_atoms": 0.52, "density_g_per_cm3": 3.96, "volume_Å3_per_atom": 21.62, "magnetic_order": "none", "dimensions_of_bonding": 3, "is_polar": false, "nearest_neighbours_Å": {"Ag–Al": 2.7, "Al–Al": 2.7, "Sr–Al": 3.25}, "neighbours": {"Sr1": "12 Al (4 at 3.36 and 8 at 3.39 Å), 4 Ag at 3.81 Å and 2 Sr at 3.99 Å", "Sr2": "14 Al at 3.25 to 3.69 Å, 2 Ag at 3.29 Å and 1 Sr at 3.99 Å", "Ag": "8 Al (2 at 2.70, 4 at 2.93 and 2 at 3.01 Å) and 4 Sr (2 at 3.29 and 2 at 3.81 Å)", "Al1": "4 Al at 2.88 Å, 4 Ag at 3.01 Å and 4 Sr at 3.48 Å [cuboctahedron]", "Al2": "4 Al (2 at 2.70, 1 at 2.80 and 1 at 2.88 Å), 2 Ag at 2.93 Å and 4 Sr (2 at 3.27, 1 at 3.36 and 1 at 3.54 Å)", "Al3": "1 Ag at 2.70 Å, 4 Al (2 at 2.70, 1 at 2.76 and 1 at 2.80 Å) and 5 Sr (2 at 3.25, 2 at 3.39 and 1 at 3.69 Å)"}, "shortest_distances_of_other_pairs_Å": {"Ag–Ag": 3.95}, "lowest_mixture_of_other_formulas": [{"formula": "SrAgAl3", "space_group": "I4mm", "share_of_atoms": 0.536, "formation_energy_eV_per_atom": -0.3, "structure_is_from": "the Materials Project"}, {"formula": "Sr2AgAl7", "space_group": "P4mm", "share_of_atoms": 0.357, "formation_energy_eV_per_atom": -0.29, "structure_is_by_analogy": true}, {"formula": "SrAl2", "space_group": "Imma", "share_of_atoms": 0.107, "formation_energy_eV_per_atom": -0.3, "structure_is_from": "the Materials Project"}], "energy_above_that_mixture_meV_per_atom": 55}, "structure": {"cell": {"a": 4.541, "b": 10.059, "c": 13.256}, "sites": [["Sr", "2a", 0, 0, 0], ["Sr", "4i", 0, 0, 0.3012], ["Ag", "4h", 0, 0.1961, 0.5], ["Al", "2d", 0.5, 0, 0.5], ["Al", "8l", 0, 0.2797, 0.1387], ["Al", "8l", 0, 0.3628, 0.3406]], "relaxed_in": "r²SCAN", "before_relaxation": {"source": "a calculated one from the Alexandria database", "space_group": "Immm", "cell": {"a": 4.576, "b": 10.065, "c": 13.283}, "sites": [["Sr", "2a", 0, 0, 0], ["Sr", "4i", 0, 0, 0.3], ["Ag", "4h", 0, 0.1938, 0.5], ["Al", "2d", 0.5, 0, 0.5], ["Al", "8l", 0, 0.2804, 0.1398], ["Al", "8l", 0, 0.3633, 0.3404]]}}, "notes_on_the_results": {"notes": ["No moments survive from a start with parallel spins."]}, "run_times": {"relaxation_and_ground_state": ["The learned potential PET-MAD, first guess at the structure, which DFT may not use (14 atoms): 16 s on 4 vCPUs (Intel Xeon).", "r²SCAN single point, 2 runs (14 atoms): 11 s (135 k-points, light settings) and 14 s (45 k-points, spin-polarised) on 4 vCPUs (AMD EPYC).", "r²SCAN single point, 2 runs (14 atoms): 8 s (288 k-points) and 8 s (135 k-points, spin-polarised, light settings) on 16 vCPUs (AMD EPYC).", "r²SCAN relaxation (14 atoms, 135 k-points, 6 steps): 11 s on 16 vCPUs (AMD EPYC).", "r²SCAN single point with band energies (14 atoms, 135 k-points, bands at 148 k-points): 13 s on 16 vCPUs (AMD EPYC).", "Together these used 13 vCPU-minutes."]}}